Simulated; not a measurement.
{"series": "Capture at the levels of N_i in wurtzite AlN", "what_changes": "the charge", "about": "These values are gathered from the members' own records, and the series may have further members that aren't given here. A pair of members is compared in the methods that have both. The methods disagree on it if two put it in opposite orders, each by more than any stated margin, and it's otherwise too close to tell if one is within that margin. Signs are counted likewise. A percentage is null where the mean size is within the margin. Agreement between methods doesn't show that they're right.", "quantities": [{"quantity": "the level above the valence band, in eV", "methods_and_checks": ["DFT, in supercells of 120 to 224 sites, with the screened hybrid HSE06, r²SCAN with 1/ε∞ of exact exchange (DD-r²SCAN), the middle-range hybrid HISS and plain r²SCAN. Each has its own band edges and its own curves, along the line between the two charges' minima. A small v is a vacancy. HSE06's levels passed their lab check, missing 55 measured ones, mostly in Si, Ge and GaN, by 0.13 eV on average (10% of the gap), while HISS's and r²SCAN's failed it. HSE06's differences within a host missed by 0.14 eV, nearly their own mean size, its only three in oxides were about 0.4 eV too shallow, and no gate oxide or silicon nitride was checked."], "members": [{"member": "(+3/+2)", "note": "Its own record has further notes. It's outside the gap in r²SCAN.", "HSE06": 0.16, "DD-r²SCAN": 0.47, "HISS": 0.44, "r²SCAN": -0.48}, {"member": "(+2/+1)", "note": "It's outside the gap in r²SCAN.", "HSE06": 0.52, "DD-r²SCAN": 0.82, "HISS": 0.8, "r²SCAN": -0.02}, {"member": "(+1/0)", "HSE06": 2.22, "DD-r²SCAN": 2.77, "HISS": 2.67, "r²SCAN": 1.7}, {"member": "(0/-1)", "note": "Its own record has further notes.", "HSE06": 2.7, "DD-r²SCAN": 3.23, "HISS": 3.21, "r²SCAN": 2.13}, {"member": "(-2/-3)", "note": "-2 is never the stable charge.", "HSE06": 4.18, "DD-r²SCAN": 4.72, "HISS": 4.63, "r²SCAN": 3.71}], "agreement": {"margin": 0.03, "all methods": {"on_each_pair's_order": {"agree": 10, "disagree": 0}}, "DD-r²SCAN against HSE06": {"on_each_member's_sign": {"agree": 5, "disagree": 0}, "on_each_pair's_order": {"agree": 10, "disagree": 0}, "mean_difference": 0.446, "mean_absolute_difference_as_percent_of_the_mean_size": 22.8, "mean_absolute_difference_in_changes_between_members_as_percent_of_their_mean_size": 7.1}, "HISS against HSE06": {"on_each_member's_sign": {"agree": 5, "disagree": 0}, "on_each_pair's_order": {"agree": 10, "disagree": 0}, "mean_difference": 0.394, "mean_absolute_difference_as_percent_of_the_mean_size": 20.1, "mean_absolute_difference_in_changes_between_members_as_percent_of_their_mean_size": 6.2}, "r²SCAN against HSE06": {"on_each_pair's_order": {"agree": 10, "disagree": 0}, "mean_difference": -0.548, "mean_absolute_difference_as_percent_of_the_mean_size": 28.0, "mean_absolute_difference_in_changes_between_members_as_percent_of_their_mean_size": 3.8}}}, {"quantity": "the mean of the two charges' relaxation energies, in eV", "methods_and_checks": ["DFT, in supercells of 120 to 224 sites, with the screened hybrid HSE06, r²SCAN with 1/ε∞ of exact exchange (DD-r²SCAN), the middle-range hybrid HISS and plain r²SCAN. Each has its own band edges and its own curves, along the line between the two charges' minima. A small v is a vacancy. These missed their lab check: 20 in HSE06, mostly in GaN, were too large by 0.17 eV on average (53% of their mean), as an offset and not a factor, though changes within a host were good to 28%."], "members": [{"member": "(+3/+2)", "note": "Its own record has further notes.", "HSE06": 1.41, "DD-r²SCAN": 1.48, "HISS": 1.63, "r²SCAN": 1.12}, {"member": "(+2/+1)", "note": "r²SCAN's rests on an extended curve.", "HSE06": 1.28, "DD-r²SCAN": 1.39, "HISS": 1.55, "r²SCAN": 0.91}, {"member": "(+1/0)", "HSE06": 1.27, "DD-r²SCAN": 1.33, "HISS": 1.36, "r²SCAN": 1.2}, {"member": "(0/-1)", "note": "Its own record has further notes.", "HSE06": 1.27, "DD-r²SCAN": 1.35, "HISS": 1.39, "r²SCAN": 1.2}, {"member": "(-2/-3)", "note": "-2 is never the stable charge.", "HSE06": 1.57, "DD-r²SCAN": 1.69, "HISS": 1.76, "r²SCAN": 1.5}], "agreement": {"margin": 0.03, "all methods": {"on_each_member's_sign": {"agree": 5, "disagree": 0}, "on_each_pair's_order": {"agree": 5, "disagree": 4}}, "DD-r²SCAN against HSE06": {"on_each_member's_sign": {"agree": 5, "disagree": 0}, "on_each_pair's_order": {"agree": 7, "disagree": 0}, "mean_difference": 0.088, "mean_absolute_difference_as_percent_of_the_mean_size": 6.5, "mean_absolute_difference_in_changes_between_members_as_percent_of_their_mean_size": 21.6}, "HISS against HSE06": {"on_each_member's_sign": {"agree": 5, "disagree": 0}, "on_each_pair's_order": {"agree": 7, "disagree": 0}, "mean_difference": 0.178, "mean_absolute_difference_as_percent_of_the_mean_size": 13.1, "mean_absolute_difference_in_changes_between_members_as_percent_of_their_mean_size": 62.2}, "r²SCAN against HSE06": {"on_each_member's_sign": {"agree": 5, "disagree": 0}, "on_each_pair's_order": {"agree": 5}, "mean_difference": -0.174, "mean_absolute_difference_as_percent_of_the_mean_size": 12.8, "mean_absolute_difference_in_changes_between_members_as_percent_of_their_mean_size": 110.8}}}, {"quantity": "the classical barrier to capturing an electron, in eV, where the level is in the gap and the curves give one under 2.5", "methods_and_checks": ["DFT, in supercells of 120 to 224 sites, with the screened hybrid HSE06, r²SCAN with 1/ε∞ of exact exchange (DD-r²SCAN), the middle-range hybrid HISS and plain r²SCAN. Each has its own band edges and its own curves, along the line between the two charges' minima. A small v is a vacancy. These missed their lab check: half of 16 in HSE06 were 0.12 to 2.3 eV where the measured activation energy is under 0.09, so a high one doesn't show that the real capture is slow."], "members": [{"member": "(+3/+2)", "note": "Its own record has further notes. HSE06's is over 2.5."}, {"member": "(+2/+1)", "note": "HSE06's is over 2.5."}, {"member": "(+1/0)", "note": "HSE06's and r²SCAN's rest on an extended curve."}, {"member": "(0/-1)", "note": "Its own record has further notes. HSE06's is not found, as the level stops moving."}, {"member": "(-2/-3)", "note": "-2 is never the stable charge.", "HSE06": 0.02, "DD-r²SCAN": 0.0, "HISS": 0.0, "r²SCAN": 0.03}]}, {"quantity": "the classical barrier to capturing a hole, in eV, where the level is in the gap and the curves give one under 2.5", "methods_and_checks": ["DFT, in supercells of 120 to 224 sites, with the screened hybrid HSE06, r²SCAN with 1/ε∞ of exact exchange (DD-r²SCAN), the middle-range hybrid HISS and plain r²SCAN. Each has its own band edges and its own curves, along the line between the two charges' minima. A small v is a vacancy. These missed their lab check: half of 16 in HSE06 were 0.12 to 2.3 eV where the measured activation energy is under 0.09, so a high one doesn't show that the real capture is slow."], "members": [{"member": "(+3/+2)", "note": "Its own record has further notes. HSE06's rests on an extended curve."}, {"member": "(+2/+1)", "HSE06": 0.08, "DD-r²SCAN": 0.02, "HISS": 0.06}, {"member": "(+1/0)", "r²SCAN": 0.07}, {"member": "(0/-1)", "note": "Its own record has further notes. DD-r²SCAN's rests on an extended curve."}, {"member": "(-2/-3)", "note": "-2 is never the stable charge. HSE06's is not found, as too few points count."}]}]}